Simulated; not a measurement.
{"formula": "Mg4PtSi2", "space_group": "R-3m", "property": "electric field gradients and quadrupole couplings", "method": {"name": "r²SCAN", "program": "dft", "known_error": "These runs use's own PAW data, which differ from the ground state's."}, "notes": ["The gradients are for atoms at rest. Vzz is the tensor's principal value of largest size. A coupling is the size of eQVzz/h, for the isotope's tabulated quadrupole moment Q (Stone, IAEA, INDC(NDS)-0833, 2021). A site's number counts its element's sites in the structure's order.", "Spin–orbit coupling is left out, which can move the gradients at and beside Pt. In our tests it moved some heavy elements' by next to nothing, and Bi's in Bi₂Se₃ by over half.", "We haven't compared a gradient at Pt with measurement, so the known error doesn't cover it."], "caution": "Some of these results are doubtful; see the notes after them.", "values": {"sites": {"Mg1": {"Vzz_1e21_V_per_m2": 0.65, "asymmetry": 0.0, "isotope": "25Mg", "quadrupole_coupling_size_MHz": 3.13, "highest_NQR_line_MHz": 0.94}, "Mg2": {"Vzz_1e21_V_per_m2": 1.3, "asymmetry": 0.0, "isotope": "25Mg", "quadrupole_coupling_size_MHz": 6.27, "highest_NQR_line_MHz": 1.88}, "Pt": {"Vzz_1e21_V_per_m2": -38.4, "asymmetry": 0.0, "Vzz_axis": "along c (towards a neighbouring Si)"}, "Si": {"Vzz_1e21_V_per_m2": -2.34, "asymmetry": 0.0}}}, "structure": {"cell": {"a": 4.397, "c": 25.255}, "sites": [["Mg", "6c", 0, 0, 0.2023], ["Mg", "6c", 0, 0, 0.3769], ["Pt", "3a", 0, 0, 0], ["Si", "6c", 0, 0, 0.0938]], "relaxed_in": "r²SCAN", "starting_structure": "a calculated one from the Alexandria database"}, "ground_state": {"method": "r²SCAN", "program": "dft", "energy_above_hull_meV_per_atom": 106, "magnetic_order": "none"}, "notes_on_the_results": {"notes": ["By Löwdin's projections in the DFT code, Pt's d orbitals hold 9.33 electrons, and dxy + dx²−y² − (dxz + dyz)/2 − dz² is +0.27, with z along the axis of Vzz. These counts move charge from anions to cations, so they compare only between sites with like neighbours, and to about 0.03 electron. A positive imbalance makes Vzz more positive, but uneven p orbitals, which aren't counted, often outweigh it.", "The gradient at Pt is what is left of large parts that cancel.", "At Mg1, Mg2 and Si, a coarser mesh of k-points may change the gradient by up to a quarter, or by 0.04 × 10²¹ V/m² where it is small."]}, "run_times": {"this_property": ["r²SCAN single point with electric field gradients (7 atoms, 3,200 k-points): 40 s on 4 vCPUs (Intel Xeon).", "r²SCAN single point with electric field gradients on a coarser k-mesh as a check (7 atoms, 1,350 k-points): 40 s on 4 vCPUs (Intel Xeon).", "r²SCAN single point (7 atoms, 722 k-points): 41 s on 4 vCPUs (Intel Xeon).", "Together these used 8.1 vCPU-minutes."]}}